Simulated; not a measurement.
{"formula": "BiCu3Mn4O12", "space_group": "Im-3", "property": "magnetic moments under pressure", "method": {"name": "r²SCAN+U (U = 1.7 eV on Mn), from cells of slightly less and more volume with the shape and atoms relaxed, at 0 K", "program": "dft", "known_error": "In our tests of r²SCAN on three strongly magnetic metals, the net moment's fall with pressure was within 12% of the measured one in two of them, but three times too small in YFe₂, and in 29 crystals whose d ln m/d ln V was 1 or more, another meta-GGA found no magnetic order in half, and typically differed by a factor of two in the rest."}, "notes": ["The values leave out spin–orbit coupling.", "The remaining notes are on the crystal's structure and ground state.", "r²SCAN binds monovalent Cu in oxides too weakly against divalent Cu and the metal, by about 0.1 eV for each Cu atom in our test against measurement. So it makes Cu₂O unstable against CuO and Cu, though the real one is stable.", "r²SCAN+U can choose the wrong magnetic order, or give one to a crystal that really has none."], "caution": "The crystal's structure or ground state is in some doubt; see the notes after the results.", "structure": {"cell": {"a": 7.3}, "sites": [["Bi", "2a", 0, 0, 0], ["Cu", "6b", 0, 0.5, 0.5], ["Mn", "8c", 0.25, 0.25, 0.25], ["O", "24g", 0, 0.1801, 0.3022]], "relaxed_in": "r²SCAN+U (U = 1.7 eV on Mn)", "starting_structure": "a calculated one from the Materials Project"}, "values": {"log_moment_slope_with_log_volume": 0.79, "hydrostatic_bulk_modulus_GPa": 213}, "ground_state": {"method": "r²SCAN+U", "program": "dft", "energy_above_hull_meV_per_atom": 23, "magnetic_order": "ferrimagnetic"}, "notes_on_the_results": {"notes": ["With 2% less and more volume (steps of 0.02 in ln V), and the shape and atoms relaxed, in the same magnetic order, the pressure changes by +4.48 and −4.06 GPa, which is a bulk modulus of 213 GPa.", "The integral of the spin density's size, which is 0.86 μB per atom, changes by −1.52% when squeezed and by +1.64% when stretched, so d ln m/d ln V is 0.79. The net moment doesn't change.", "The remaining notes are on the crystal's structure and ground state.", "The crystal comes out as a metal with its U, which suits insulators: a U favours moments, and an order of charges or orbitals that would open a gap can be missed."]}, "run_times": {"this_property": ["r²SCAN+U relaxation in a fixed cell, 3 runs (20 atoms, 8×8×8 k-mesh, spin-polarised): from 17 s (2 steps) to 18 s (3 steps) on 16 vCPUs (AMD EPYC), summing to 52 s."]}}